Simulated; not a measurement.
{"formula": "C44H24N4", "space_group": "P-1", "property": "Bader charges", "method": {"name": "r²SCAN+rVV10, with Bader's analysis of the density", "program": "our DFT code", "known_error": "In our tests on over 100 crystals, our DFT code's and VASP's mean charges of an element differed by 0.01 e in the median, and by about 0.3 e at most, in perchlorates, where our DFT code's match a calculation with all the electrons."}, "notes": ["Sites are numbered by element in the order of the structure's list, and are given only where an element's atoms differ by 0.05 e or more.", "A Bader charge is not an oxidation state: in a salt it's usually smaller, and in an alloy it also counts how the atoms share the space.", "Our own script averages the atoms' charges, and gives any maximum of the density on a bond between two like atoms of a non-metal or metalloid to those atoms."], "caution": "The crystal's structure or ground state is in some doubt; see the notes after the results.", "values": {"mean_charges_e": {"C": 0.07, "H": 0.07, "N": -1.23}, "charges_of_unlike_sites_e": {"C1": -0.02, "C2": -0.04, "C3": -0.02, "C4": -0.01, "C5": -0.01, "C6": -0.05, "C7": -0.04, "C8": -0.04, "C9": -0.05, "C10": -0.05, "C11": 0.95, "C12": -0.03, "C13": -0.02, "C14": -0.04, "C15": 0.2, "C16": 0.96, "C17": -0.01, "C18": 0.04, "C19": -0.04, "C20": -0.04, "C21": -0.02, "C22": -0.01, "H1": 0.06, "H2": 0.05, "H3": 0.07, "H4": 0.05, "H5": 0.06, "H6": 0.08, "H7": 0.06, "H8": 0.07, "H9": 0.08, "H10": 0.1, "H11": 0.11, "H12": 0.07}, "mean_basin_volumes_Å3": {"C": 10.4, "H": 6.7, "N": 22.4}}, "structure": {"cell": {"a": 6.795, "b": 10.045, "c": 11.804, "alpha": 107.83, "beta": 107, "gamma": 93.82}, "sites": [["C", "2i", 0.0106, 0.0637, 0.4868], ["C", "2i", 0.0346, 0.8116, 0.6643], ["C", "2i", 0.0547, 0.3155, 0.434], ["C", "2i", 0.0576, 0.9394, 0.6403], ["C", "2i", 0.0994, 0.1951, 0.587], ["C", "2i", 0.1201, 0.3197, 0.5585], ["C", "2i", 0.1452, 0.0723, 0.7387], ["C", "2i", 0.1653, 0.1952, 0.7134], ["C", "2i", 0.2112, 0.7716, 0.0269], ["C", "2i", 0.2171, 0.0316, 0.1019], ["C", "2i", 0.2819, 0.6166, 0.3141], ["C", "2i", 0.2916, 0.656, 0.9688], ["C", "2i", 0.2928, 0.9098, 0.041], ["C", "2i", 0.2971, 0.1651, 0.1143], ["C", "2i", 0.3786, 0.7082, 0.44], ["C", "2i", 0.4088, 0.6491, 0.5368], ["C", "2i", 0.4153, 0.9141, 0.3722], ["C", "2i", 0.4392, 0.8535, 0.4693], ["C", "2i", 0.453, 0.675, 0.9222], ["C", "2i", 0.4574, 0.9304, 0.9931], ["C", "2i", 0.4626, 0.1888, 0.0672], ["C", "2i", 0.4738, 0.0556, 0.4021], ["H", "2i", 0.0719, 0.4128, 0.4135], ["H", "2i", 0.0838, 0.7551, 0.0618], ["H", "2i", 0.0889, 0.8129, 0.7609], ["H", "2i", 0.0927, 0.015, 0.1388], ["H", "2i", 0.1987, 0.0743, 0.8353], ["H", "2i", 0.1903, 0.4198, 0.6345], ["H", "2i", 0.2337, 0.2955, 0.7897], ["H", "2i", 0.2258, 0.5505, 0.9599], ["H", "2i", 0.2377, 0.2565, 0.1607], ["H", "2i", 0.3519, 0.8457, 0.2744], ["H", "2i", 0.457, 0.1009, 0.3282], ["H", "2i", 0.4845, 0.4149, 0.1238], ["N", "2i", 0.1997, 0.5455, 0.2098], ["N", "2i", 0.4366, 0.6047, 0.6189]], "relaxed_in": "r²SCAN+rVV10", "starting_structure": "a measured one from the Crystallography Open Database"}, "ground_state": {"method": "r²SCAN+rVV10", "program": "our DFT code", "energy_above_hull_meV_per_atom": 227, "magnetic_order": "none"}, "notes_on_the_results": {"notes": ["The remaining notes are on the crystal's structure and ground state.", "In r²SCAN+rVV10, a gap as narrow as this crystal's is often half the real one, or less."]}, "run_times": {"this_property": ["Our DFT code, r²SCAN+rVV10 single point with Bader charges (72 atoms, 60 k-points): 72 s on 16 vCPUs (Intel Xeon)."]}}